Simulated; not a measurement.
{"formula": "NaIn(PO4)F", "space_group": "C2/c", "property": "orbital make-up of the electronic states", "method": {"name": "r²SCAN, with Löwdin's projections of the states", "program": "our DFT code", "known_error": "In our tests on 61 crystals, our DFT code and VASP agreed within 0.05 eV on a centre and 1 point on a share nine times in ten, but another choice of orbitals often changes a share by 10 to 60% of itself, and typically moves a centre by 0.1 eV, or by 0.3 for an early metal's d and 0.7 for a metal's p."}, "notes": ["Our DFT code projects the states on free atoms' orbitals, made orthogonal by Löwdin's method, and our own script averages over energy, so counts and shares are approximate.", "A shell's centre is the mean energy of the middle 80% of its filled states, over all its element's atoms, and its marks are the means around their 10% and 90% points. Its count includes its share of the bonds, so a formally empty shell has one too.", "What a shell has below the lowest energy that is counted, as in the 2s bands of N, O and F, is left out, so its count can be short.", "Energies are from the valence-band top, and states are counted down to −12 eV, or −17 for In 5s. A shell may have gaps between its marks, so its centre is a mean and needn't be a level. Weight in a distant band can pull a mark far out, and the centre too.", "The shares of the highest filled and the lowest empty state are means over any states that are degenerate with them. Those within 0.3 eV can differ, since a flatter band nearby can outweigh that state.", "These states are calculated without spin–orbit coupling, which would split In 5p.", "The remaining notes are on the crystal's structure and ground state.", "The gap in r²SCAN is typically 20 to 30% too narrow, by our tests."], "caution": "Some of these results are doubtful; see the notes after them.", "structure": {"cell": {"a": 6.716, "b": 8.675, "c": 7.629, "beta": 115.12}, "sites": [["Na", "4e", 0, 0.3464, 0.25], ["In", "4a", 0, 0, 0], ["P", "4e", 0, 0.6857, 0.25], ["O", "8f", 0.1127, 0.2124, 0.6515], ["O", "8f", 0.1699, 0.4213, 0.9015], ["F", "4e", 0, 0.098, 0.25]], "relaxed_in": "r²SCAN", "starting_structure": "a calculated one from the Open Quantum Materials Database"}, "values": {"filled_shells": {"In 5s": {"electrons_per_atom": 0.5, "centre_eV": -6.28, "lower_mark_eV": -8.0, "upper_mark_eV": -2.5}, "In 5p": {"electrons_per_atom": 0.7, "centre_eV": -4.54, "lower_mark_eV": -7.0, "upper_mark_eV": -1.9}, "P 3p": {"electrons_per_atom": 1.0, "centre_eV": -4.64, "lower_mark_eV": -5.9, "upper_mark_eV": -2.6}, "O 2p": {"electrons_per_atom": 5.0, "centre_eV": -2.33, "lower_mark_eV": -5.9, "upper_mark_eV": -0.3}, "F 2p": {"electrons_per_atom": 5.6, "centre_eV": -3.79, "lower_mark_eV": -5.4, "upper_mark_eV": -2.3}}, "shares_within_0.3_eV_of_the_valence_band_top_percent": {"O 2p": 98, "the rest": 2}, "shares_within_0.3_eV_of_the_conduction_band_bottom_percent": {"In 5s": 38, "O 2p": 8, "F 2p": 1, "In 5p": 1, "the rest": 51}, "shares_of_the_highest_filled_state_percent": {"O 2p": 98, "the rest": 1}, "shares_of_the_lowest_empty_state_percent": {"In 5s": 37, "O 2p": 7, "F 2p": 1, "the rest": 55}}, "ground_state": {"method": "r²SCAN", "program": "our DFT code", "energy_above_hull_meV_per_atom": 0, "magnetic_order": "none"}, "notes_on_the_results": {"notes": ["The rest of the states lies in shells that aren't named, such as most elements' outer s, or in no orbital, as between the atoms. At the conduction-band bottom it is so large that the named shells are a poor description. Most metals' empty p shells aren't projected on, so their neighbours' counts and shares take in part of that weight."]}, "run_times": {"this_property": ["Our DFT code, r²SCAN single point with density of states (16 atoms, 100 k-points, 968-point k-mesh for the density of states): 38 s on 16 vCPUs (Intel Xeon)."]}}